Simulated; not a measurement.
{"material": "β-Al₀.₅In₀.₅GaO₃/β-Al₀.₂₅Ga₁.₇₅O₃ on β-Al₀.₂₅Ga₁.₇₅O₃(001)", "family": "junctions of β-Ga₂O₃'s alloys", "design": {"substrate": "beta-Al0.25Ga1.75O3", "face": "001", "first": "beta-Al0.5In0.5GaO3", "second": "beta-Al0.25Ga1.75O3"}, "junction": "β-Al₀.₅In₀.₅GaO₃/β-Al₀.₂₅Ga₁.₇₅O₃ on β-Al₀.₂₅Ga₁.₇₅O₃(001)", "structure": "β-gallia", "substrate": "β-Al₀.₂₅Ga₁.₇₅O₃", "face": "(001)", "method": {"program": "dft", "version": "0.2.0 for most permittivities and relaxations of superlattices", "settings": "PAW at 520 eV. Each layer is relaxed in r²SCAN as a strained bulk crystal. Its band edges are those of a dielectric-dependent hybrid, which is PBE0 with its share of exact exchange set once to the inverse of the layer's electronic permittivity in r²SCAN. r²SCAN adds the shifts from a finer k-mesh and from spin–orbit coupling. The potentials at the atoms of an r²SCAN superlattice line up the two layers, whose middles are held while the interfaces relax, and the barriers are the mean of its two interfaces'."}, "check_against_measurements": {"summary": "The barrier for electrons was compared with 10 measured junctions of β-(Al,Ga)₂O₃ on β-Ga₂O₃ (Bhuiyan et al., 2020, 2021 and 2023; Wakabayashi et al., 2018), each a valence offset from photoemission plus measured gaps, with up to 52% Al, which was rounded to eighths. Its mean error was 0.07 eV in a value and 0.12 eV in a change between two junctions, but nine of the ten come from one laboratory and are uncertain by 0.15 to 0.2 eV, and four are on (100), which isn't offered here since its calculated value depends by up to 0.2 eV on where the alloy's cell is cut. The barrier for holes, on which the type of alignment rests, failed its check, and the face's effect, alloys with In or more Al, other substrates and the gaps are unchecked.", "properties": {"barrier for electrons": {"bar": "met", "least_change_taken_as_resolved": "0.2 eV"}}, "failed": {"barrier for holes": "an error in a change of 0.133 eV, against a bar of 0.06 and 0.125 for predicting no change"}}, "warnings": "An alloy is one small ordered cell, the interfaces are undoped, and the atoms don't vibrate. Whether a layer could be grown, or would relax its strain, separate or take another structure, is untested.", "definitions": "The barrier for electrons is the second layer's conduction edge less the first's, and that for holes is the first's valence edge less the second's. Of the four methods, the last is the result, and the only one that the check against measurements speaks of. The substrate only sets the lattice in the plane. Strain is positive under tension, against a lattice that in an alloy is interpolated linearly between calculated ones.", "barriers_from_the_first_layer_into_the_second_eV": {"r²SCAN": {"electrons": 0.219, "holes": 0.199}, "HSE06": {"electrons": 0.27, "holes": 0.214}, "dielectric-dependent hybrid": {"electrons": 0.269, "holes": 0.206}, "that hybrid with spin–orbit coupling": {"electrons": 0.269, "holes": 0.206}}, "calculated_alignment": "straddling (type I)", "layers": [{"material": "β-Al₀.₅In₀.₅GaO₃", "is_an_ordered_model_of_an_alloy": true, "strains_along_the_cell_vectors_in_the_plane_percent": [-2.46, -2.48], "principal_strains_in_the_plane_percent": [-2.48, -2.46], "strain_along_the_growth_percent": 2.08, "mean_bonds_A": {"In–O": 2.127, "Al–O": 1.951, "Ga–O in tetrahedra": 1.84}, "electronic_permittivity_r2scan": 3.63, "share_of_exact_exchange": 0.275, "orbitals_of_the_edges_r2scan": {"valence": {"O 2s": 0.005, "O 2p": 0.972, "Ga 4p": 0.008}, "conduction": {"O 2s": 0.282, "O 2p": 0.091, "In 5s": 0.232, "In 5p": 0.014, "Al 3s": 0.07, "Ga 4s": 0.3, "Ga 4p": 0.01}}, "gap_eV": {"r²SCAN": 2.781, "HSE06": 3.854, "dielectric-dependent hybrid": 4.821, "that hybrid with spin–orbit coupling": 4.823}, "structure_before_relaxing_A": {"symbols": ["O", "O", "O", "O", "O", "O", "O", "O", "O", "O", "O", "O", "In", "Al", "In", "Al", "Ga", "Ga", "Ga", "Ga"], "cell": [[12.198, 0.0, 0.0], [0.0, 3.023, 0.0], [-1.329335, 0.0, 5.805579]], "positions": [[1.866443, 0.0, 0.638614], [7.965443, 1.5115, 0.638614], [5.708569, 0.0, 1.492034], [11.807569, 1.5115, 1.492034], [9.506827, 0.0, 2.537038], [3.407827, 1.5115, 2.537038], [1.361838, 0.0, 3.268541], [7.460838, 1.5115, 3.268541], [5.160096, 0.0, 4.313545], [-0.938904, 1.5115, 4.313545], [9.002222, 0.0, 5.166965], [2.903222, 1.5115, 5.166965], [7.633269, 0.0, 1.822952], [1.534269, 1.5115, 1.822952], [3.235396, 0.0, 3.982627], [9.334396, 1.5115, 3.982627], [10.827666, 0.0, 1.190144], [4.728666, 1.5115, 1.190144], [0.040999, 0.0, 4.615435], [6.139999, 1.5115, 4.615435]]}, "structure_after_relaxing_A": {"symbols": ["O", "O", "O", "O", "O", "O", "O", "O", "O", "O", "O", "O", "In", "Al", "In", "Al", "Ga", "Ga", "Ga", "Ga"], "cell": [[12.198, 0.0, 0.0], [0.0, 3.023, 0.0], [-1.323508, 0.0, 5.837961]], "positions": [[1.738465, 0.0, 0.648353], [8.157472, 1.5115, 0.603289], [5.575832, -0.0, 1.457087], [11.799136, 1.5115, 1.455625], [9.673312, 0.0, 2.693523], [3.252872, 1.5115, 2.364734], [1.20118, -0.0, 3.144438], [7.62162, 1.5115, 3.473227], [5.29866, 0.0, 4.380874], [-0.924644, 1.5115, 4.382337], [9.136027, -0.0, 5.189609], [2.717019, 1.5115, 5.234673], [7.642701, 0.0, 1.941153], [1.394249, 1.5115, 1.763812], [3.231791, -0.0, 3.896808], [9.480243, 1.5115, 4.074149], [10.812784, -0.0, 1.178896], [4.589512, 1.5115, 1.109227], [0.061708, 0.0, 4.659065], [6.28498, 1.5115, 4.728735]]}}, {"material": "β-Al₀.₂₅Ga₁.₇₅O₃", "is_an_ordered_model_of_an_alloy": true, "strains_along_the_cell_vectors_in_the_plane_percent": [0.0, 0.0], "principal_strains_in_the_plane_percent": [0.0, 0.0], "strain_along_the_growth_percent": -0.02, "mean_bonds_A": {"Al–O": 1.944, "Ga–O": 1.994, "Ga–O in tetrahedra": 1.844}, "electronic_permittivity_r2scan": 3.66, "share_of_exact_exchange": 0.273, "orbitals_of_the_edges_r2scan": {"valence": {"O 2p": 0.985, "Ga 4p": 0.006, "Ga 3d": 0.006}, "conduction": {"O 2s": 0.314, "O 2p": 0.026, "Al 3s": 0.04, "Ga 4s": 0.607, "Ga 4p": 0.013}}, "gap_eV": {"r²SCAN": 3.199, "HSE06": 4.338, "dielectric-dependent hybrid": 5.296, "that hybrid with spin–orbit coupling": 5.297}, "structure_before_relaxing_A": {"symbols": ["O", "O", "O", "O", "O", "O", "O", "O", "O", "O", "O", "O", "Al", "Ga", "Ga", "Ga", "Ga", "Ga", "Ga", "Ga"], "cell": [[12.198, 0.0, 0.0], [0.0, 3.023, 0.0], [-1.383838, 0.0, 5.617047]], "positions": [[1.860448, 0.0, 0.617875], [7.959448, 1.5115, 0.617875], [5.694562, 0.0, 1.443581], [11.793562, 1.5115, 1.443581], [9.483009, 0.0, 2.45465], [3.384009, 1.5115, 2.45465], [1.331153, 0.0, 3.162398], [7.430153, 1.5115, 3.162398], [5.1196, 0.0, 4.173466], [-0.9794, 1.5115, 4.173466], [8.953714, 0.0, 4.999172], [2.854714, 1.5115, 4.999172], [7.616155, 0.0, 1.763753], [1.517155, 1.5115, 1.763753], [3.198007, 0.0, 3.853294], [9.297007, 1.5115, 3.853294], [10.816493, 0.0, 1.151495], [4.717493, 1.5115, 1.151495], [-0.002331, 0.0, 4.465552], [6.096669, 1.5115, 4.465552]]}, "structure_after_relaxing_A": {"symbols": ["O", "O", "O", "O", "O", "O", "O", "O", "O", "O", "O", "O", "Al", "Ga", "Ga", "Ga", "Ga", "Ga", "Ga", "Ga"], "cell": [[12.198, 0.0, 0.0], [0.0, 3.023, 0.0], [-1.392654, 0.0, 5.615972]], "positions": [[1.8468, -0.0, 0.60522], [7.918745, 1.5115, 0.66678], [5.764301, 0.0, 1.457642], [11.782381, 1.5115, 1.432715], [9.418602, -0.0, 2.414952], [3.397301, 1.5115, 2.453494], [1.335237, 0.0, 3.164698], [7.413583, 1.5115, 3.123184], [5.131485, 0.0, 4.188862], [-1.013173, 1.5115, 4.158635], [8.913346, -0.0, 4.986986], [2.871451, 1.5115, 5.023259], [7.596848, -0.0, 1.773062], [1.50402, 1.5115, 1.763857], [3.229262, 0.0, 3.862202], [9.281853, 1.5115, 3.82525], [10.782343, -0.0, 1.141464], [4.758623, 1.5115, 1.17413], [-0.010473, -0.0, 4.452689], [6.130927, 1.5115, 4.490641]]}}], "superlattice": {"thicknesses_A": {"β-Al₀.₂₅Ga₁.₇₅O₃": 14.0, "β-Al₀.₅In₀.₅GaO₃": 14.6}, "atoms_held": [1, 4, 7, 10, 13, 16, 19, 21, 23, 25, 26, 28, 31, 34, 37, 39, 41, 44, 46, 48, 51, 53, 54, 56, 58, 60, 63, 66, 69, 72, 75, 78, 80, 82, 85, 88, 91, 93, 95, 98], "structure_before_relaxing_A": {"symbols": ["O", "O", "O", "O", "O", "O", "O", "O", "O", "O", "O", "O", "O", "O", "O", "O", "O", "O", "O", "O", "O", "O", "O", "O", "O", "O", "O", "O", "O", "O", "Al", "Al", "Al", "Ga", "Ga", "Ga", "Ga", "Ga", "Ga", "Ga", "Ga", "Ga", "Ga", "Ga", "Ga", "Ga", "Ga", "Ga", "Ga", "Ga", "O", "O", "O", "O", "O", "O", "O", "O", "O", "O", "O", "O", "O", "O", "O", "O", "O", "O", "O", "O", "O", "O", "O", "O", "O", "O", "O", "O", "O", "O", "In", "In", "Al", "Al", "In", "In", "In", "Al", "Al", "Al", "Ga", "Ga", "Ga", "Ga", "Ga", "Ga", "Ga", "Ga", "Ga", "Ga"], "cell": [[12.198, 0.0, 0.0], [0.0, 3.023, 0.0], [5.407595, 0.0, 28.634832]], "positions": [[1.8468, 0.0, 0.60522], [12.652146, 0.0, 6.221192], [11.259492, 0.0, 11.837164], [7.918745, 1.5115, 0.66678], [6.526091, 1.5115, 6.282752], [5.133437, 1.5115, 11.898724], [5.764301, 0.0, 1.457642], [4.371647, 0.0, 7.073614], [2.978993, 0.0, 12.689586], [11.782381, 1.5115, 1.432715], [10.389727, 1.5115, 7.048687], [8.997073, 1.5115, 12.664659], [9.418602, 0.0, 2.414952], [8.025948, 0.0, 8.030924], [6.633294, 0.0, 13.646896], [3.397301, 1.5115, 2.453494], [2.004647, 1.5115, 8.069466], [12.809993, 1.5115, 13.685438], [1.335237, 0.0, 3.164698], [12.140583, 0.0, 8.78067], [7.413583, 1.5115, 3.123184], [6.020929, 1.5115, 8.739156], [5.131485, 0.0, 4.188862], [3.738831, 0.0, 9.804834], [11.184827, 1.5115, 4.158635], [9.792173, 1.5115, 9.774607], [8.913346, 0.0, 4.986986], [7.520692, 0.0, 10.602958], [2.871451, 1.5115, 5.023259], [13.676797, 1.5115, 10.639231], [7.596848, 0.0, 1.773062], [6.204194, 0.0, 7.389034], [4.81154, 0.0, 13.005006], [1.50402, 1.5115, 1.763857], [12.309366, 1.5115, 7.379829], [10.916712, 1.5115, 12.995801], [3.229262, 0.0, 3.862202], [1.836608, 0.0, 9.478174], [9.281853, 1.5115, 3.82525], [7.889199, 1.5115, 9.441222], [10.782343, 0.0, 1.141464], [9.389689, 0.0, 6.757436], [7.997035, 0.0, 12.373408], [4.758623, 1.5115, 1.17413], [3.365969, 1.5115, 6.790102], [14.171315, 1.5115, 12.406074], [12.187527, 0.0, 4.452689], [10.794873, 0.0, 10.068661], [6.130927, 1.5115, 4.490641], [4.738273, 1.5115, 10.106613], [9.793076, 0.0, 17.607263], [8.469568, 0.0, 23.445224], [4.014083, 1.5115, 17.562199], [14.888575, 1.5115, 23.40016], [13.630443, 0.0, 18.415997], [12.306935, 0.0, 24.253958], [7.655747, 1.5115, 18.414535], [6.332239, 1.5115, 24.252496], [5.529923, 0.0, 19.652433], [16.404415, 0.0, 25.490394], [11.307483, 1.5115, 19.323644], [9.983975, 1.5115, 25.161605], [10.579299, 0.0, 14.265387], [9.255791, 0.0, 20.103348], [7.932283, 0.0, 25.941309], [4.801739, 1.5115, 14.594176], [15.676231, 1.5115, 20.432137], [14.352723, 1.5115, 26.270098], [14.676779, 0.0, 15.501823], [13.353271, 0.0, 21.339784], [12.029763, 0.0, 27.177745], [8.453475, 1.5115, 15.503286], [7.129967, 1.5115, 21.341247], [5.806459, 1.5115, 27.179208], [6.316146, 0.0, 16.310558], [4.992638, 0.0, 22.148519], [15.86713, 0.0, 27.98648], [12.095138, 1.5115, 16.355622], [10.77163, 1.5115, 22.193583], [9.448122, 1.5115, 28.031544], [15.697312, 0.0, 18.900063], [14.373804, 0.0, 24.738024], [9.44886, 1.5115, 18.722722], [8.125352, 1.5115, 24.560683], [12.60991, 0.0, 15.017757], [11.286402, 0.0, 20.855718], [9.962894, 0.0, 26.693679], [6.660362, 1.5115, 15.195098], [5.336854, 1.5115, 21.033059], [16.211346, 1.5115, 26.87102], [6.669395, 0.0, 18.137806], [5.345887, 0.0, 23.975767], [12.644123, 1.5115, 18.068137], [11.320615, 1.5115, 23.906098], [9.439827, 0.0, 15.780014], [8.116319, 0.0, 21.617975], [6.792811, 0.0, 27.455936], [3.465099, 1.5115, 15.849684], [14.339591, 1.5115, 21.687645], [13.016083, 1.5115, 27.525606]]}, "structure_after_relaxing_A": {"symbols": ["O", "O", "O", "O", "O", "O", "O", "O", "O", "O", "O", "O", "O", "O", "O", "O", "O", "O", "O", "O", "O", "O", "O", "O", "O", "O", "O", "O", "O", "O", "Al", "Al", "Al", "Ga", "Ga", "Ga", "Ga", "Ga", "Ga", "Ga", "Ga", "Ga", "Ga", "Ga", "Ga", "Ga", "Ga", "Ga", "Ga", "Ga", "O", "O", "O", "O", "O", "O", "O", "O", "O", "O", "O", "O", "O", "O", "O", "O", "O", "O", "O", "O", "O", "O", "O", "O", "O", "O", "O", "O", "O", "O", "In", "In", "Al", "Al", "In", "In", "In", "Al", "Al", "Al", "Ga", "Ga", "Ga", "Ga", "Ga", "Ga", "Ga", "Ga", "Ga", "Ga"], "cell": [[12.198, 0.0, 0.0], [0.0, 3.023, 0.0], [5.407595, 0.0, 28.634832]], "positions": [[1.812993, -0.0, 0.553602], [12.652146, 0.0, 6.221192], [11.223599, -0.0, 11.832585], [7.956342, 1.5115, 0.707748], [6.526091, 1.5115, 6.282752], [5.174591, 1.5115, 11.93454], [5.791434, 0.0, 1.433424], [4.371647, 0.0, 7.073614], [3.048811, 0.0, 12.774926], [11.767888, 1.5115, 1.44609], [10.389727, 1.5115, 7.048687], [8.955594, 1.5115, 12.63073], [9.43526, 0.0, 2.415837], [8.025948, 0.0, 8.030924], [6.69629, 0.0, 13.753357], [3.388013, 1.5115, 2.452426], [2.004647, 1.5115, 8.069466], [12.83258, 1.5115, 13.562103], [1.330733, -0.0, 3.150716], [12.140583, 0.0, 8.78067], [7.419374, 1.5115, 3.132886], [6.020929, 1.5115, 8.739156], [5.131093, -0.0, 4.171966], [3.738831, 0.0, 9.804834], [11.1872, 1.5115, 4.177143], [9.792173, 1.5115, 9.774607], [8.913346, 0.0, 4.986986], [7.499194, -0.0, 10.603319], [2.871451, 1.5115, 5.023259], [13.715031, 1.5115, 10.644656], [7.614349, 0.0, 1.812266], [6.204194, 0.0, 7.389034], [4.904705, 0.0, 13.076803], [1.49276, 1.5115, 1.7168], [12.309366, 1.5115, 7.379829], [10.842954, 1.5115, 12.977385], [3.210562, -0.0, 3.856116], [1.836608, 0.0, 9.478174], [9.301611, 1.5115, 3.825409], [7.889199, 1.5115, 9.441222], [10.787022, 0.0, 1.09941], [9.389689, 0.0, 6.757436], [7.965095, -0.0, 12.385717], [4.762894, 1.5115, 1.204587], [3.365969, 1.5115, 6.790102], [14.265903, 1.5115, 12.382089], [12.187527, 0.0, 4.452689], [10.787017, -0.0, 10.064411], [6.130927, 1.5115, 4.490641], [4.754163, 1.5115, 10.127179], [9.769544, -0.0, 17.601598], [8.469568, 0.0, 23.445224], [4.079181, 1.5115, 17.568337], [14.888575, 1.5115, 23.40016], [13.630443, 0.0, 18.415997], [12.30783, 0.0, 24.216731], [7.655747, 1.5115, 18.414535], [6.338978, 1.5115, 24.270129], [5.529923, 0.0, 19.652433], [16.393848, -0.0, 25.473748], [11.307483, 1.5115, 19.323644], [9.99246, 1.5115, 25.181789], [10.635907, 0.0, 14.364366], [9.255791, 0.0, 20.103348], [7.954034, 0.0, 25.947945], [4.783373, 1.5115, 14.431129], [15.676231, 1.5115, 20.432137], [14.341583, 1.5115, 26.272042], [14.744118, 0.0, 15.608545], [13.353271, 0.0, 21.339784], [12.075739, 0.0, 27.118446], [8.399904, 1.5115, 15.447776], [7.129967, 1.5115, 21.341247], [5.771459, 1.5115, 27.1699], [6.267652, -0.0, 16.279408], [4.992638, 0.0, 22.148519], [15.821189, -0.0, 27.939483], [12.098102, 1.5115, 16.379143], [10.77163, 1.5115, 22.193583], [9.574616, 1.5115, 28.116962], [15.697312, 0.0, 18.900063], [14.346994, -0.0, 24.737538], [9.44886, 1.5115, 18.722722], [8.148154, 1.5115, 24.560753], [12.703218, 0.0, 15.08318], [11.286402, 0.0, 20.855718], [9.985457, 0.0, 26.748884], [6.582575, 1.5115, 15.149893], [5.336854, 1.5115, 21.033059], [16.182392, 1.5115, 26.820359], [6.651437, -0.0, 18.126035], [5.345887, 0.0, 23.975767], [12.653704, 1.5115, 18.080956], [11.320615, 1.5115, 23.906098], [9.397219, -0.0, 15.792344], [8.116319, 0.0, 21.617975], [6.769038, -0.0, 27.392024], [3.564846, 1.5115, 15.824345], [14.339591, 1.5115, 21.687645], [13.015497, 1.5115, 27.568441]]}}, "run_times": ["r²SCAN relaxation of a strained layer in the DFT code, 2 runs (20 atoms): 27 to 33 s each on 16 vCPUs (AMD EPYC).", "r²SCAN bands and permittivity of a strained layer in the DFT code, 2 runs (20 atoms): 87 to 110 s each on 16 vCPUs (AMD EPYC).", "r²SCAN, HSE06, dielectric-dependent hybrid and spin–orbit levels of a strained layer in the DFT code, 2 runs (20 atoms): 90 to 97 s each on 16 vCPUs (AMD EPYC).", "r²SCAN relaxation of the superlattice (100 atoms): 78 s on 16 vCPUs (AMD EPYC)."]}